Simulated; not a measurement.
{"formula": "Mg2NbNi3Sb3", "space_group": "Cc", "property": "refractive index and optical absorption", "method": {"name": "r²SCAN by independent particles, moved to HSE06's gap, without excitons, local fields, phonons or spin–orbit coupling", "program": "dft", "known_error": "In our tests on 54 crystals with direct gaps over 1.2 eV, it missed the refractive index measured below the gap by 3% on average, while Abbe numbers were about a quarter too high, and absorption near the edge was often only half the measured."}, "notes": ["If p, d or f levels of Sb form a band edge, spin–orbit coupling mixes them, which can brighten a weak or forbidden transition, though not one that parity forbids, and can shrink the spread between polarisations.", "The onsets share the error of HSE06's gap. In our tests on eight compounds of Cr, Fe, Co or Ni without moments, HSE06's gap was always wider than the measured one, by 0.5 to 2.3 eV, about as much as it lay above plain r²SCAN's.", "Coordinates of k are in the reciprocal axes of the conventional cell."], "caution": "The crystal's structure or ground state is in some doubt; see the notes after the results.", "values": {"refractive_index_at_long_wavelengths": 4.51, "electronic_permittivity": 20.4, "refractive_index_at_589_nm": 4.4, "refractive_index_at_589_nm_by_polarisation": {"at 22° from a": 4.12, "along b": 4.4, "at 41° from c": 4.67}, "birefringence_at_long_wavelengths": 0.028, "birefringence_at_589_nm": 0.552, "abbe_number": null, "onset_of_direct_absorption_at_1_per_μm_eV": 1.11, "onset_above_band_gap_eV": 0.44, "onset_of_direct_absorption_at_10_per_μm_eV": 1.22, "direct_absorption_at_589_nm_per_μm": 46, "efficiency_of_an_ideal_solar_cell_0.5_μm_thick_by_direct_absorption_percent": 17.3}, "structure": {"cell": {"a": 7.361, "b": 12.738, "c": 7.344, "beta": 109.42}, "sites": [["Mg", "4a", 0, 0.0835, 0], ["Mg", "4a", 0.0048, 0.2507, 0.5004], ["Nb", "4a", 0.0059, 0.4169, 0.004], ["Ni", "4a", 0.3628, 0.4162, 0.1212], ["Ni", "4a", 0.3844, 0.2416, 0.6216], ["Ni", "4a", 0.3881, 0.0762, 0.1369], ["Sb", "4a", 0.2465, 0.0839, 0.7541], ["Sb", "4a", 0.2548, 0.2477, 0.2506], ["Sb", "4a", 0.258, 0.4131, 0.7489]], "relaxed_in": "r²SCAN", "starting_structure": "a calculated one from the Open Quantum Materials Database"}, "ground_state": {"method": "r²SCAN", "program": "dft", "energy_above_hull_meV_per_atom": 0, "magnetic_order": "none"}, "notes_on_the_results": {"notes": ["Every transition is moved up by 0.16 eV, which makes the least direct gap 0.68 eV, as in HSE06. That is also its band gap, to within 0.02 eV.", "The transition across r²SCAN's least direct gap, at the zone-boundary point k = (0, 1, 0), is weak: its Kane energy 2|p|²/m is 0.12 eV, as a mean over polarisations. The first transition at that point whose mean Kane energy is 1 eV or more lies 2.00 eV higher.", "Direct absorption that is under 1 per μm, but can still matter in a thick piece, begins at the least direct gap of 0.68 eV.", "Some polarisation reaches 1 per μm at 0.99 eV, and at 1.11 eV all of them do, a spread of 0.13 eV. The first polarisation lies at 49° from a and the last at 7° from a, 56° apart.", "Up to 8 eV, the mean ε₂, smoothed by 0.1 eV, has a peak of 20 at 1.6 eV.", "Light of 589 nm lies above the direct gap, so the index there is the real part of a complex one, which we haven't tested and which can change fast with the wavelength. The mean index doesn't rise from 656 nm to 486, where it is 4.57 and 3.76, so it has no Abbe number.", "Sunlight (AM1.5G) offers 61.1 mA/cm² above the band gap of 0.67 eV, of which a film 500 nm thick on a mirror, with no reflection at its front, absorbs 48.6. With only the radiative loss of a perfect absorber with that gap, a film's efficiency would be 17.3%.", "The remaining notes are on the crystal's structure and ground state.", "Without spin–orbit coupling, a narrow gap in r²SCAN of a compound of Sb, Te, Hg or Tl can be too wide as well as too narrow."]}, "run_times": {"this_property": ["HSE06 single point with band energies (18 atoms, 60 k-points, bands at 6 k-points): 99 s on 16 vCPUs (AMD EPYC).", "r²SCAN single point with independent-particle optics (18 atoms, 5×5×5 k-mesh, 237 bands, k·p interpolation between the k-points): 1.8 min on 16 vCPUs (AMD EPYC).", "r²SCAN single point with independent-particle optics (18 atoms, 5×5×5 k-mesh, 1 k-point for the optics, 65 empty bands): 55 s on 16 vCPUs (AMD EPYC).", "Together these used 70 vCPU-minutes."]}}